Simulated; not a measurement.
{"formula": "Ba2MgS3", "space_group": "Pnma", "property": "band gap", "method": {"name": "HSE06, without phonons or spin–orbit coupling, but for the values that name the coupling", "program": "dft", "known_error": "In our tests on 150 semiconductors to which it gave 1 to 4 eV, HSE06 missed the measured gap by 0.3 eV on average, and was up to about 1 eV too narrow in ionic ones."}, "caution": "The crystal's structure or ground state is in some doubt; see the notes after the results.", "values": {"band_gap_eV": 3.18, "gap_type": "direct", "valence_top_at": "Γ", "conduction_bottom_at": "Γ", "least_direct_gap_eV": 3.18, "band_gap_with_spin_orbit_eV": 3.15}, "structure": {"cell": {"a": 12.123, "b": 4.272, "c": 12.76}, "sites": [["Ba", "4c", 0.0104, 0.25, 0.1707], ["Ba", "4c", 0.1695, 0.25, 0.5146], ["Mg", "4c", 0.2532, 0.25, 0.7972], ["S", "4c", 0.1353, 0.25, 0.9476], ["S", "4c", 0.2771, 0.25, 0.2026], ["S", "4c", 0.4429, 0.25, 0.8576]], "relaxed_in": "r²SCAN+rVV10", "starting_structure": "a guess, made by putting other elements into another crystal's structure, and relaxing or resizing it with learned potentials"}, "ground_state": {"method": "r²SCAN+rVV10", "program": "dft", "energy_above_hull_meV_per_atom": 13, "band_gap_eV": 2.58, "magnetic_order": "none"}, "notes_on_the_results": {"notes": ["The gap with spin–orbit coupling is HSE06's, less the 0.03 eV that the coupling takes from the gap in r²SCAN on this structure.", "The remaining notes are on the crystal's structure and ground state.", "Another structure of this formula, one from OQMD in space group Pnma too but with its atoms arranged differently, lies 13 meV per atom below the crystal."]}, "run_times": {"this_property": ["HSE06 single point with band energies (24 atoms, 12 k-points, bands at 4 k-points): 26 s on 32 vCPUs (AMD EPYC).", "r²SCAN single point (24 atoms, 20 k-points): 20 s on 4 vCPUs (AMD EPYC).", "r²SCAN single point (24 atoms, 81 k-points): 14 s on 16 vCPUs (AMD EPYC).", "r²SCAN single point with band energies (24 atoms, 20 k-points, bands at 54 k-points): 20 s on 16 vCPUs (AMD EPYC).", "r²SCAN single point with band energies (24 atoms, 20 k-points, bands at 4 k-points): 22 s on 4 vCPUs (AMD EPYC).", "r²SCAN+SOC single point with band energies (24 atoms, 20 k-points, with a search for the band edges over many further k-points): 32 s on 16 vCPUs (AMD EPYC).", "Together these used 34 vCPU-minutes.", "Of these, the runs added for a study of the band edges with spin–orbit coupling (methods run: r²SCAN, r²SCAN+SOC) used 20 vCPU-minutes.", "A calculation may also rest on runs that weren't added for it."]}}